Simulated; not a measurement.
{"material": "amorphous Nb₀.₆Al₀.₄O₂.₁ on GaN", "family": "amorphous insulators on GaN and silicon carbide", "design": {"channel": "GaN", "host": "Nb", "guest": "Al", "share": 0.4, "nitrogen": 0}, "what": "one periodic stack of amorphous Nb₀.₆Al₀.₄O₂.₁ and GaN(0001), with two interfaces", "formula": "Al14Ga120Nb22H18N120O85", "method": "Quenched from the melt with the learned potential PET-MAD, and partly relaxed in r²SCAN with the channel's inner planes held. The barriers use this stack's line-up, HSE06 edges for the channel, and dielectric-dependent PBE0 edges for the vibrating glass. The channel is two mirrored halves, whose backs are capped with hydrogen and face each other across a gap.", "check_against_measurements": {"summary": "Barriers for holes were compared with 18 photoemission values from three groups, mostly of simple oxides on GaN. A change of insulator within one group's values was 0.63 eV off, against 1.03 eV for predicting no change, but among the metal oxides alone it was hardly better than predicting no change. Barriers for electrons failed the same check (1.6 eV off, no better than no change), and oxynitrides, the interface's own dipole and the other properties are unchecked.", "properties": {"barrier for holes": {"bar": "missed, with an error in a change of 0.63 eV, where 0.5 was allowed and predicting no change gives 1.03", "least_change_taken_as_resolved": "0.65 eV"}}, "failed": {"barrier for electrons": "an error in a change of 1.63 eV, against a bar of 0.50 and 1.60 for predicting no change"}}, "known_limit": "Against 12 measured cases on GaN and SiC, ten of this method's conduction edges were within about 0.8 eV, as often high as low. MgO's was about 3 eV too low, and that of an oxide of Al and Ti 1.5 eV too high. So a change in the barrier for electrons between insulators was no better than predicting none.", "caveats": ["By our own rule, a cell is partly crystallised if its cations' strongest Bragg peak is over half a perfect crystal's. Glassy ones have 0.15 to 0.4 of it, and some lie between.", "The hybrid's gaps of these glasses can miss those of real films by about 2 eV either way. Silica's is 9.9 eV against a measured 8.9 (Afanas'ev and Stesmans, 2000), and MgO's barriers on GaN are 2.3 eV for holes and 0.1 for electrons, against a measured 1.2 and 2.8 (Supardan and colleagues, 2019)."], "quench_ps": 13.8, "partly_crystallised": false, "strongest_bragg_peak_of_the_cations": 0.327, "barriers_ev": {"electrons": 0.998, "holes": 1.475}, "r2scan_gap_at_one_k_point_ev": 2.412, "largest_force_left_ev_angstrom": 0.06, "structure_from_learned_potential": {"lattice_angstrom": [[9.567, 5.524, 0.0], [-9.567, 5.524, 0.0], [0.0, 0.0, 48.898]], "sites_fractional": [["Ga", 0.0017, 0.503, 0.5709], ["Ga", 0.1714, 0.8358, 0.5741], ["Ga", 0.0039, 0.0046, 0.5793], ["Ga", 0.168, 0.3394, 0.5735], ["Ga", 0.3351, 0.6703, 0.5739], ["Ga", 0.3274, 0.1632, 0.5709], ["Ga", 0.4995, 0.5016, 0.5738], ["Ga", 0.6686, 0.8334, 0.5758], ["Ga", 0.5021, 0.0049, 0.5733], ["Ga", 0.6722, 0.3391, 0.5726], ["Ga", 0.8351, 0.6679, 0.5742], ["Ga", 0.8372, 0.1701, 0.5722], ["N", 0.1697, 0.6708, 0.5598], ["N", 0.3347, 0.999, 0.559], ["N", 0.1603, 0.1687, 0.5611], ["N", 0.3362, 0.5041, 0.5604], ["N", 0.504, 0.8375, 0.5618], ["N", 0.4982, 0.3321, 0.5611], ["N", 0.6673, 0.6653, 0.5608], ["N", 0.8377, 0.0008, 0.5622], ["N", 0.6694, 0.1704, 0.5606], ["N", 0.8368, 0.5057, 0.5592], ["N", 0.0042, 0.8401, 0.563], ["N", 0.0027, 0.3374, 0.5591], ["Ga", 0.1676, 0.6678, 0.5204], ["Ga", 0.3333, 0.999, 0.52], ["Ga", 0.1637, 0.166, 0.5211], ["Ga", 0.3336, 0.5005, 0.5208], ["Ga", 0.501, 0.8337, 0.5214], ["Ga", 0.4998, 0.3336, 0.5208], ["Ga", 0.6668, 0.6665, 0.5211], ["Ga", 0.8346, 0.9993, 0.5219], ["Ga", 0.667, 0.167, 0.5206], ["Ga", 0.8339, 0.5013, 0.52], ["Ga", 0.001, 0.8353, 0.522], ["Ga", 0.0007, 0.3338, 0.52], ["N", 0.0, 0.5, 0.5076], ["N", 0.1667, 0.8333, 0.5076], ["N", 0.0, 0.0, 0.5076], ["N", 0.1667, 0.3333, 0.5076], ["N", 0.3333, 0.6667, 0.5076], ["N", 0.3333, 0.1667, 0.5076], ["N", 0.5, 0.5, 0.5076], ["N", 0.6667, 0.8333, 0.5076], ["N", 0.5, 0.0, 0.5076], ["N", 0.6667, 0.3333, 0.5076], ["N", 0.8333, 0.6667, 0.5076], ["N", 0.8333, 0.1667, 0.5076], ["Ga", 0.0, 0.5, 0.4676], ["Ga", 0.1667, 0.8333, 0.4676], ["Ga", 0.0, 0.0, 0.4676], ["Ga", 0.1667, 0.3333, 0.4676], ["Ga", 0.3333, 0.6667, 0.4676], ["Ga", 0.3333, 0.1667, 0.4676], ["Ga", 0.5, 0.5, 0.4676], ["Ga", 0.6667, 0.8333, 0.4676], ["Ga", 0.5, 0.0, 0.4676], ["Ga", 0.6667, 0.3333, 0.4676], ["Ga", 0.8333, 0.6667, 0.4676], ["Ga", 0.8333, 0.1667, 0.4676], ["N", 0.1667, 0.6667, 0.4545], ["N", 0.3333, 1.0, 0.4545], ["N", 0.1667, 0.1667, 0.4545], ["N", 0.3333, 0.5, 0.4545], ["N", 0.5, 0.8333, 0.4545], ["N", 0.5, 0.3333, 0.4545], ["N", 0.6667, 0.6667, 0.4545], ["N", 0.8333, 1.0, 0.4545], ["N", 0.6667, 0.1667, 0.4545], ["N", 0.8333, 0.5, 0.4545], ["N", 0.0, 0.8333, 0.4545], ["N", 1.0, 0.3333, 0.4545], ["Ga", 0.1667, 0.6667, 0.4145], ["Ga", 0.3333, 1.0, 0.4145], ["Ga", 0.1667, 0.1667, 0.4145], ["Ga", 0.3333, 0.5, 0.4145], ["Ga", 0.5, 0.8333, 0.4145], ["Ga", 0.5, 0.3333, 0.4145], ["Ga", 0.6667, 0.6667, 0.4145], ["Ga", 0.8333, 1.0, 0.4145], ["Ga", 0.6667, 0.1667, 0.4145], ["Ga", 0.8333, 0.5, 0.4145], ["Ga", 0.0, 0.8333, 0.4145], ["Ga", 1.0, 0.3333, 0.4145], ["N", 0.0, 0.5, 0.4014], ["N", 0.1667, 0.8333, 0.4014], ["N", 0.0, 0.0, 0.4014], ["N", 0.1667, 0.3333, 0.4014], ["N", 0.3333, 0.6667, 0.4014], ["N", 0.3333, 0.1667, 0.4014], ["N", 0.5, 0.5, 0.4014], ["N", 0.6667, 0.8333, 0.4014], ["N", 0.5, 0.0, 0.4014], ["N", 0.6667, 0.3333, 0.4014], ["N", 0.8333, 0.6667, 0.4014], ["N", 0.8333, 0.1667, 0.4014], ["Ga", 0.0, 0.5, 0.3613], ["Ga", 0.1667, 0.8333, 0.3613], ["Ga", 0.0, 0.0, 0.3613], ["Ga", 0.1667, 0.3333, 0.3613], ["Ga", 0.3333, 0.6667, 0.3613], ["Ga", 0.3333, 0.1667, 0.3613], ["Ga", 0.5, 0.5, 0.3613], ["Ga", 0.6667, 0.8333, 0.3613], ["Ga", 0.5, 0.0, 0.3613], ["Ga", 0.6667, 0.3333, 0.3613], ["Ga", 0.8333, 0.6667, 0.3613], ["Ga", 0.8333, 0.1667, 0.3613], ["N", 0.1667, 0.6667, 0.3482], ["N", 0.3333, 1.0, 0.3482], ["N", 0.1667, 0.1667, 0.3482], ["N", 0.3333, 0.5, 0.3482], ["N", 0.5, 0.8333, 0.3482], ["N", 0.5, 0.3333, 0.3482], ["N", 0.6667, 0.6667, 0.3482], ["N", 0.8333, 1.0, 0.3482], ["N", 0.6667, 0.1667, 0.3482], ["N", 0.8333, 0.5, 0.3482], ["N", 0.0, 0.8333, 0.3482], ["N", 1.0, 0.3333, 0.3482], ["H", 0.3333, 1.0, 0.3274], ["H", 0.1667, 0.1667, 0.3274], ["H", 0.3333, 0.5, 0.3274], ["H", 0.5, 0.8333, 0.3274], ["H", 0.6667, 0.6667, 0.3274], ["H", 0.6667, 0.1667, 0.3274], ["H", 0.8333, 0.5, 0.3274], ["H", 0.0, 0.8333, 0.3274], ["H", 1.0, 0.3333, 0.3274], ["Ga", 0.0044, 0.5046, 0.9986], ["Ga", 0.1621, 0.8292, 0.0], ["Ga", 0.9992, 0.998, 0.9978], ["Ga", 0.1751, 0.3435, 0.0006], ["Ga", 0.3363, 0.6723, 0.0006], ["Ga", 0.3334, 0.1663, 0.0058], ["Ga", 0.5054, 0.5034, 0.0016], ["Ga", 0.6702, 0.8301, 0.9978], ["Ga", 0.5087, 0.0006, 0.9998], ["Ga", 0.675, 0.3349, 0.999], ["Ga", 0.8328, 0.6744, 0.0025], ["Ga", 0.8485, 0.1731, 0.9964], ["N", 0.1693, 0.6693, 0.0136], ["N", 0.336, 0.9989, 0.0116], ["N", 0.1673, 0.1692, 0.0125], ["N", 0.3409, 0.5071, 0.0139], ["N", 0.5043, 0.835, 0.0133], ["N", 0.5037, 0.3316, 0.0125], ["N", 0.6643, 0.6677, 0.0156], ["N", 0.835, 0.0007, 0.0113], ["N", 0.6757, 0.1683, 0.0119], ["N", 0.8349, 0.5054, 0.0127], ["N", 0.0042, 0.8392, 0.0146], ["N", 0.0061, 0.3385, 0.0131], ["Ga", 0.1665, 0.6663, 0.053], ["Ga", 0.3337, 0.9978, 0.0532], ["Ga", 0.1645, 0.1664, 0.0533], ["Ga", 0.3344, 0.5014, 0.0534], ["Ga", 0.5012, 0.833, 0.0528], ["Ga", 0.5025, 0.3347, 0.0535], ["Ga", 0.6665, 0.6679, 0.0541], ["Ga", 0.8329, 0.9999, 0.0517], ["Ga", 0.669, 0.1668, 0.0521], ["Ga", 0.8341, 0.501, 0.0527], ["Ga", 0.0006, 0.8347, 0.0535], ["Ga", 0.9997, 0.3337, 0.0526], ["N", 0.0, 0.5, 0.0662], ["N", 0.1667, 0.8333, 0.0662], ["N", 0.0, 0.0, 0.0662], ["N", 0.1667, 0.3333, 0.0662], ["N", 0.3333, 0.6667, 0.0662], ["N", 0.3333, 0.1667, 0.0662], ["N", 0.5, 0.5, 0.0662], ["N", 0.6667, 0.8333, 0.0662], ["N", 0.5, 0.0, 0.0662], ["N", 0.6667, 0.3333, 0.0662], ["N", 0.8333, 0.6667, 0.0662], ["N", 0.8333, 0.1667, 0.0662], ["Ga", 0.0, 0.5, 0.1062], ["Ga", 0.1667, 0.8333, 0.1062], ["Ga", 0.0, 0.0, 0.1062], ["Ga", 0.1667, 0.3333, 0.1062], ["Ga", 0.3333, 0.6667, 0.1062], ["Ga", 0.3333, 0.1667, 0.1062], ["Ga", 0.5, 0.5, 0.1062], ["Ga", 0.6667, 0.8333, 0.1062], ["Ga", 0.5, 0.0, 0.1062], ["Ga", 0.6667, 0.3333, 0.1062], ["Ga", 0.8333, 0.6667, 0.1062], ["Ga", 0.8333, 0.1667, 0.1062], ["N", 0.1667, 0.6667, 0.1193], ["N", 0.3333, 1.0, 0.1193], ["N", 0.1667, 0.1667, 0.1193], ["N", 0.3333, 0.5, 0.1193], ["N", 0.5, 0.8333, 0.1193], ["N", 0.5, 0.3333, 0.1193], ["N", 0.6667, 0.6667, 0.1193], ["N", 0.8333, 1.0, 0.1193], ["N", 0.6667, 0.1667, 0.1193], ["N", 0.8333, 0.5, 0.1193], ["N", 0.0, 0.8333, 0.1193], ["N", 1.0, 0.3333, 0.1193], ["Ga", 0.1667, 0.6667, 0.1593], ["Ga", 0.3333, 1.0, 0.1593], ["Ga", 0.1667, 0.1667, 0.1593], ["Ga", 0.3333, 0.5, 0.1593], ["Ga", 0.5, 0.8333, 0.1593], ["Ga", 0.5, 0.3333, 0.1593], ["Ga", 0.6667, 0.6667, 0.1593], ["Ga", 0.8333, 1.0, 0.1593], ["Ga", 0.6667, 0.1667, 0.1593], ["Ga", 0.8333, 0.5, 0.1593], ["Ga", 0.0, 0.8333, 0.1593], ["Ga", 1.0, 0.3333, 0.1593], ["N", 0.0, 0.5, 0.1724], ["N", 0.1667, 0.8333, 0.1724], ["N", 0.0, 0.0, 0.1724], ["N", 0.1667, 0.3333, 0.1724], ["N", 0.3333, 0.6667, 0.1724], ["N", 0.3333, 0.1667, 0.1724], ["N", 0.5, 0.5, 0.1724], ["N", 0.6667, 0.8333, 0.1724], ["N", 0.5, 0.0, 0.1724], ["N", 0.6667, 0.3333, 0.1724], ["N", 0.8333, 0.6667, 0.1724], ["N", 0.8333, 0.1667, 0.1724], ["Ga", 0.0, 0.5, 0.2125], ["Ga", 0.1667, 0.8333, 0.2125], ["Ga", 0.0, 0.0, 0.2125], ["Ga", 0.1667, 0.3333, 0.2125], ["Ga", 0.3333, 0.6667, 0.2125], ["Ga", 0.3333, 0.1667, 0.2125], ["Ga", 0.5, 0.5, 0.2125], ["Ga", 0.6667, 0.8333, 0.2125], ["Ga", 0.5, 0.0, 0.2125], ["Ga", 0.6667, 0.3333, 0.2125], ["Ga", 0.8333, 0.6667, 0.2125], ["Ga", 0.8333, 0.1667, 0.2125], ["N", 0.1667, 0.6667, 0.2255], ["N", 0.3333, 1.0, 0.2255], ["N", 0.1667, 0.1667, 0.2255], ["N", 0.3333, 0.5, 0.2255], ["N", 0.5, 0.8333, 0.2255], ["N", 0.5, 0.3333, 0.2255], ["N", 0.6667, 0.6667, 0.2255], ["N", 0.8333, 1.0, 0.2255], ["N", 0.6667, 0.1667, 0.2255], ["N", 0.8333, 0.5, 0.2255], ["N", 0.0, 0.8333, 0.2255], ["N", 1.0, 0.3333, 0.2255], ["H", 0.3333, 1.0, 0.2464], ["H", 0.1667, 0.1667, 0.2464], ["H", 0.3333, 0.5, 0.2464], ["H", 0.5, 0.8333, 0.2464], ["H", 0.6667, 0.6667, 0.2464], ["H", 0.6667, 0.1667, 0.2464], ["H", 0.8333, 0.5, 0.2464], ["H", 0.0, 0.8333, 0.2464], ["H", 1.0, 0.3333, 0.2464], ["O", 0.8487, 0.6127, 0.8776], ["O", 0.8477, 0.6807, 0.6123], ["Nb", 0.1083, 0.0116, 0.8365], ["O", 0.3593, 0.085, 0.8784], ["O", 0.6946, 0.3954, 0.6083], ["Nb", 0.8869, 0.8335, 0.6976], ["Nb", 0.3913, 0.2325, 0.6776], ["O", 0.4818, 0.9174, 0.863], ["O", 0.6924, 0.5012, 0.6545], ["O", 0.4422, 0.6569, 0.6596], ["Nb", 0.658, 0.5085, 0.8723], ["O", 0.7987, 0.1687, 0.7169], ["O", 0.8155, 0.7531, 0.9703], ["O", 0.7105, 0.3316, 0.9623], ["Nb", 0.5569, 0.5498, 0.725], ["Nb", 0.0721, 0.2415, 0.9332], ["Al", 0.9917, 0.6993, 0.8554], ["Al", 0.0556, 0.0773, 0.652], ["O", 0.4587, 0.6471, 0.9255], ["O", 0.0172, 0.211, 0.6563], ["O", 0.3121, 0.1973, 0.7613], ["O", 0.5515, 0.5157, 0.965], ["O", 0.1637, 0.8248, 0.8617], ["O", 0.7539, 0.9206, 0.8702], ["O", 0.4831, 0.0316, 0.6104], ["O", 0.2732, 0.3661, 0.797], ["Al", 0.4039, 0.3487, 0.7829], ["O", 0.8629, 0.3691, 0.6521], ["Nb", 0.6603, 0.655, 0.9402], ["O", 0.8046, 0.7819, 0.6638], ["O", 0.163, 0.5107, 0.6495], ["O", 0.0374, 0.7963, 0.6976], ["O", 0.3105, 0.652, 0.6111], ["O", 0.2884, 0.0716, 0.8258], ["Nb", 0.332, 0.0176, 0.6291], ["O", 0.0291, 0.6592, 0.6509], ["O", 0.8082, 0.83, 0.9205], ["O", 0.6514, 0.6365, 0.849], ["O", 0.2217, 0.1, 0.6574], ["O", 0.5018, 0.296, 0.8054], ["O", 0.9396, 0.1296, 0.908], ["Nb", 0.8476, 0.0875, 0.7457], ["O", 0.5433, 0.1673, 0.9185], ["Nb", 0.8736, 0.3576, 0.8308], ["Al", 0.16, 0.6522, 0.6277], ["Al", 0.2874, 0.5287, 0.942], ["O", 0.3115, 0.0932, 0.7065], ["O", 0.0465, 0.0961, 0.8126], ["O", 0.9333, 0.8212, 0.8393], ["O", 0.707, 0.0692, 0.7706], ["Nb", 0.9905, 0.8388, 0.9414], ["O", 0.4478, 0.3535, 0.8598], ["O", 0.6563, 0.9857, 0.9188], ["O", 0.9933, 0.0132, 0.6859], ["Nb", 0.6163, 0.0911, 0.6991], ["O", 0.2027, 0.8259, 0.6127], ["O", 0.2921, 0.7429, 0.6984], ["O", 0.3409, 0.3723, 0.6598], ["Al", 0.2216, 0.0937, 0.8971], ["O", 0.149, 0.4217, 0.9193], ["O", 0.5669, 0.2137, 0.6852], ["O", 0.0098, 0.2035, 0.7635], ["O", 0.6181, 0.7966, 0.9612], ["Nb", 0.6513, 0.0049, 0.8454], ["O", 0.2196, 0.3775, 0.9644], ["Al", 0.329, 0.9079, 0.8786], ["Nb", 0.6896, 0.181, 0.9332], ["O", 0.692, 0.8958, 0.8219], ["O", 0.1213, 0.0967, 0.8686], ["O", 0.68, 0.8141, 0.6118], ["O", 0.4202, 0.0197, 0.78], ["O", 0.006, 0.5155, 0.6089], ["O", 0.7746, 0.335, 0.7983], ["O", 0.5766, 0.2313, 0.7516], ["Nb", 0.3662, 0.078, 0.7484], ["O", 0.3589, 0.8436, 0.911], ["O", 0.7471, 0.6575, 0.7183], ["O", 0.0247, 0.0109, 0.9602], ["O", 0.576, 0.1041, 0.8236], ["O", 0.8484, 0.6241, 0.9353], ["O", 0.4765, 0.4793, 0.6123], ["Nb", 0.6138, 0.1669, 0.7839], ["O", 0.256, 0.0936, 0.6051], ["O", 0.4695, 0.3854, 0.704], ["O", 0.4956, 0.6717, 0.7152], ["O", 0.1132, 0.8175, 0.9637], ["Al", 0.5673, 0.4032, 0.6287], ["O", 0.6719, 0.3491, 0.8535], ["Nb", 0.4722, 0.2252, 0.8422], ["O", 0.9742, 0.9778, 0.6208], ["Al", 0.8159, 0.8109, 0.6275], ["O", 0.969, 0.5465, 0.8389], ["O", 0.0056, 0.5153, 0.9624], ["O", 0.4667, 0.232, 0.6413], ["Al", 0.7947, 0.9644, 0.9046], ["O", 0.8403, 0.9308, 0.7308], ["Al", 0.8614, 0.4736, 0.9429], ["Nb", 0.3322, 0.5058, 0.638], ["O", 0.8256, 0.3441, 0.9171], ["O", 0.5181, 0.9861, 0.9621], ["O", 0.6085, 0.531, 0.9077], ["Al", 0.0978, 0.261, 0.7967], ["O", 0.0081, 0.3315, 0.8148], ["O", 0.2183, 0.8936, 0.7397], ["O", 0.8681, 0.204, 0.6088], ["O", 0.1667, 0.3576, 0.6111], ["Al", 0.763, 0.8148, 0.8437], ["Nb", 0.2338, 0.8717, 0.7011], ["Nb", 0.4763, 0.8323, 0.9366], ["O", 0.894, 0.1906, 0.9596], ["Al", 0.4538, 0.7535, 0.6887], ["O", 0.8015, 0.1896, 0.8538], ["Nb", 0.8563, 0.5278, 0.638], ["Nb", 0.9923, 0.3269, 0.634], ["O", 0.5851, 0.9308, 0.6812], ["O", 0.1082, 0.9265, 0.9119], ["O", 0.3281, 0.9444, 0.6652], ["O", 0.4723, 0.9975, 0.7225], ["O", 0.2135, 0.206, 0.9214], ["O", 0.3235, 0.6806, 0.9624], ["O", 0.5156, 0.4891, 0.7607]]}, "structure_after_r2scan": {"lattice_angstrom": [[9.567, 5.524, 0.0], [-9.567, 5.524, 0.0], [0.0, 0.0, 48.898]], "sites_fractional": [["Ga", 0.9983, 0.4996, 0.571], ["Ga", 0.1682, 0.8317, 0.5737], ["Ga", 0.0005, 0.0004, 0.5792], ["Ga", 0.1649, 0.3363, 0.5735], ["Ga", 0.3323, 0.667, 0.5741], ["Ga", 0.3232, 0.159, 0.5712], ["Ga", 0.497, 0.4984, 0.5739], ["Ga", 0.6648, 0.8302, 0.5753], ["Ga", 0.4994, 0.0023, 0.5732], ["Ga", 0.6687, 0.3361, 0.5728], ["Ga", 0.8319, 0.6651, 0.5742], ["Ga", 0.8346, 0.167, 0.5723], ["N", 0.1666, 0.6668, 0.5598], ["N", 0.332, 0.9963, 0.5591], ["N", 0.1576, 0.1658, 0.5611], ["N", 0.3337, 0.5011, 0.5606], ["N", 0.5004, 0.8347, 0.5617], ["N", 0.4948, 0.3286, 0.5613], ["N", 0.6646, 0.6622, 0.5607], ["N", 0.835, 0.9978, 0.5622], ["N", 0.6669, 0.168, 0.5608], ["N", 0.8334, 0.5025, 0.5594], ["N", 0.0012, 0.8366, 0.5629], ["N", 1.0, 0.3347, 0.5592], ["Ga", 0.1673, 0.6673, 0.5204], ["Ga", 0.3332, 0.9989, 0.52], ["Ga", 0.1635, 0.1659, 0.5211], ["Ga", 0.3334, 0.5002, 0.5208], ["Ga", 0.5003, 0.8334, 0.5213], ["Ga", 0.4993, 0.3331, 0.5209], ["Ga", 0.6664, 0.666, 0.5211], ["Ga", 0.8344, 0.9991, 0.5218], ["Ga", 0.6666, 0.1668, 0.5207], ["Ga", 0.8335, 0.501, 0.5201], ["Ga", 0.0004, 0.8349, 0.5219], ["Ga", 0.0005, 0.3336, 0.5201], ["N", 0.0, 0.5, 0.5076], ["N", 0.1667, 0.8333, 0.5076], ["N", 0.0, 0.0, 0.5076], ["N", 0.1667, 0.3333, 0.5076], ["N", 0.3333, 0.6667, 0.5076], ["N", 0.3333, 0.1667, 0.5076], ["N", 0.5, 0.5, 0.5076], ["N", 0.6667, 0.8333, 0.5076], ["N", 0.5, 0.0, 0.5076], ["N", 0.6667, 0.3333, 0.5076], ["N", 0.8333, 0.6667, 0.5076], ["N", 0.8333, 0.1667, 0.5076], ["Ga", 0.0, 0.5, 0.4676], ["Ga", 0.1667, 0.8333, 0.4676], ["Ga", 0.0, 0.0, 0.4676], ["Ga", 0.1667, 0.3333, 0.4676], ["Ga", 0.3333, 0.6667, 0.4676], ["Ga", 0.3333, 0.1667, 0.4676], ["Ga", 0.5, 0.5, 0.4676], ["Ga", 0.6667, 0.8333, 0.4676], ["Ga", 0.5, 0.0, 0.4676], ["Ga", 0.6667, 0.3333, 0.4676], ["Ga", 0.8333, 0.6667, 0.4676], ["Ga", 0.8333, 0.1667, 0.4676], ["N", 0.1667, 0.6667, 0.4545], ["N", 0.3333, 1.0, 0.4545], ["N", 0.1667, 0.1667, 0.4545], ["N", 0.3333, 0.5, 0.4545], ["N", 0.5, 0.8333, 0.4545], ["N", 0.5, 0.3333, 0.4545], ["N", 0.6667, 0.6667, 0.4545], ["N", 0.8333, 1.0, 0.4545], ["N", 0.6667, 0.1667, 0.4545], ["N", 0.8333, 0.5, 0.4545], ["N", 0.0, 0.8333, 0.4545], ["N", 1.0, 0.3333, 0.4545], ["Ga", 0.1667, 0.6667, 0.4145], ["Ga", 0.3333, 1.0, 0.4145], ["Ga", 0.1667, 0.1667, 0.4145], ["Ga", 0.3333, 0.5, 0.4145], ["Ga", 0.5, 0.8333, 0.4145], ["Ga", 0.5, 0.3333, 0.4145], ["Ga", 0.6667, 0.6667, 0.4145], ["Ga", 0.8333, 1.0, 0.4145], ["Ga", 0.6667, 0.1667, 0.4145], ["Ga", 0.8333, 0.5, 0.4145], ["Ga", 0.0, 0.8333, 0.4145], ["Ga", 1.0, 0.3333, 0.4145], ["N", 0.0, 0.5, 0.4014], ["N", 0.1667, 0.8333, 0.4014], ["N", 0.0, 0.0, 0.4014], ["N", 0.1667, 0.3333, 0.4014], ["N", 0.3333, 0.6667, 0.4014], ["N", 0.3333, 0.1667, 0.4014], ["N", 0.5, 0.5, 0.4014], ["N", 0.6667, 0.8333, 0.4014], ["N", 0.5, 0.0, 0.4014], ["N", 0.6667, 0.3333, 0.4014], ["N", 0.8333, 0.6667, 0.4014], ["N", 0.8333, 0.1667, 0.4014], ["Ga", 0.0, 0.5, 0.3613], ["Ga", 0.1667, 0.8333, 0.3613], ["Ga", 0.0, 0.0, 0.3613], ["Ga", 0.1667, 0.3333, 0.3613], ["Ga", 0.3333, 0.6667, 0.3613], ["Ga", 0.3333, 0.1667, 0.3613], ["Ga", 0.5, 0.5, 0.3613], ["Ga", 0.6667, 0.8333, 0.3613], ["Ga", 0.5, 0.0, 0.3613], ["Ga", 0.6667, 0.3333, 0.3613], ["Ga", 0.8333, 0.6667, 0.3613], ["Ga", 0.8333, 0.1667, 0.3613], ["N", 0.1667, 0.6667, 0.3482], ["N", 0.3333, 1.0, 0.3482], ["N", 0.1667, 0.1667, 0.3482], ["N", 0.3333, 0.5, 0.3482], ["N", 0.5, 0.8333, 0.3482], ["N", 0.5, 0.3333, 0.3482], ["N", 0.6667, 0.6667, 0.3482], ["N", 0.8333, 1.0, 0.3482], ["N", 0.6667, 0.1667, 0.3482], ["N", 0.8333, 0.5, 0.3482], ["N", 0.0, 0.8333, 0.3482], ["N", 1.0, 0.3333, 0.3482], ["H", 0.3333, 1.0, 0.3274], ["H", 0.1667, 0.1667, 0.3274], ["H", 0.3333, 0.5, 0.3274], ["H", 0.5, 0.8333, 0.3274], ["H", 0.6667, 0.6667, 0.3274], ["H", 0.6667, 0.1667, 0.3274], ["H", 0.8333, 0.5, 0.3274], ["H", 0.0, 0.8333, 0.3274], ["H", 1.0, 0.3333, 0.3274], ["Ga", 0.0019, 0.5022, 0.9987], ["Ga", 0.1607, 0.8272, 0.0003], ["Ga", 0.998, 0.9965, 0.9982], ["Ga", 0.1727, 0.3413, 0.0003], ["Ga", 0.3339, 0.67, 0.0009], ["Ga", 0.3325, 0.1649, 0.0057], ["Ga", 0.5036, 0.5012, 0.0016], ["Ga", 0.6663, 0.8264, 0.9972], ["Ga", 0.5078, 0.9992, 0.9993], ["Ga", 0.6725, 0.3316, 0.9994], ["Ga", 0.8316, 0.6725, 0.003], ["Ga", 0.8472, 0.1705, 0.9967], ["N", 0.1667, 0.6668, 0.0137], ["N", 0.335, 0.9973, 0.0114], ["N", 0.166, 0.1677, 0.0124], ["N", 0.3389, 0.5048, 0.0137], ["N", 0.5028, 0.8333, 0.013], ["N", 0.5027, 0.3302, 0.0127], ["N", 0.6627, 0.6661, 0.0155], ["N", 0.8324, 0.997, 0.0111], ["N", 0.6747, 0.1661, 0.0121], ["N", 0.8331, 0.503, 0.0127], ["N", 0.0032, 0.8378, 0.0147], ["N", 0.0046, 0.3368, 0.0131], ["Ga", 0.1661, 0.6659, 0.0531], ["Ga", 0.3337, 0.9975, 0.0531], ["Ga", 0.1642, 0.1665, 0.0532], ["Ga", 0.3341, 0.5011, 0.0532], ["Ga", 0.5011, 0.8329, 0.0526], ["Ga", 0.5024, 0.3347, 0.0535], ["Ga", 0.6661, 0.6679, 0.054], ["Ga", 0.8322, 0.9992, 0.0516], ["Ga", 0.6688, 0.1663, 0.0522], ["Ga", 0.8339, 0.5006, 0.0527], ["Ga", 0.0005, 0.8346, 0.0536], ["Ga", 0.9996, 0.3335, 0.0526], ["N", 0.0, 0.5, 0.0662], ["N", 0.1667, 0.8333, 0.0662], ["N", 0.0, 0.0, 0.0662], ["N", 0.1667, 0.3333, 0.0662], ["N", 0.3333, 0.6667, 0.0662], ["N", 0.3333, 0.1667, 0.0662], ["N", 0.5, 0.5, 0.0662], ["N", 0.6667, 0.8333, 0.0662], ["N", 0.5, 0.0, 0.0662], ["N", 0.6667, 0.3333, 0.0662], ["N", 0.8333, 0.6667, 0.0662], ["N", 0.8333, 0.1667, 0.0662], ["Ga", 0.0, 0.5, 0.1062], ["Ga", 0.1667, 0.8333, 0.1062], ["Ga", 0.0, 0.0, 0.1062], ["Ga", 0.1667, 0.3333, 0.1062], ["Ga", 0.3333, 0.6667, 0.1062], ["Ga", 0.3333, 0.1667, 0.1062], ["Ga", 0.5, 0.5, 0.1062], ["Ga", 0.6667, 0.8333, 0.1062], ["Ga", 0.5, 0.0, 0.1062], ["Ga", 0.6667, 0.3333, 0.1062], ["Ga", 0.8333, 0.6667, 0.1062], ["Ga", 0.8333, 0.1667, 0.1062], ["N", 0.1667, 0.6667, 0.1193], ["N", 0.3333, 1.0, 0.1193], ["N", 0.1667, 0.1667, 0.1193], ["N", 0.3333, 0.5, 0.1193], ["N", 0.5, 0.8333, 0.1193], ["N", 0.5, 0.3333, 0.1193], ["N", 0.6667, 0.6667, 0.1193], ["N", 0.8333, 1.0, 0.1193], ["N", 0.6667, 0.1667, 0.1193], ["N", 0.8333, 0.5, 0.1193], ["N", 0.0, 0.8333, 0.1193], ["N", 1.0, 0.3333, 0.1193], ["Ga", 0.1667, 0.6667, 0.1593], ["Ga", 0.3333, 1.0, 0.1593], ["Ga", 0.1667, 0.1667, 0.1593], ["Ga", 0.3333, 0.5, 0.1593], ["Ga", 0.5, 0.8333, 0.1593], ["Ga", 0.5, 0.3333, 0.1593], ["Ga", 0.6667, 0.6667, 0.1593], ["Ga", 0.8333, 1.0, 0.1593], ["Ga", 0.6667, 0.1667, 0.1593], ["Ga", 0.8333, 0.5, 0.1593], ["Ga", 0.0, 0.8333, 0.1593], ["Ga", 1.0, 0.3333, 0.1593], ["N", 0.0, 0.5, 0.1724], ["N", 0.1667, 0.8333, 0.1724], ["N", 0.0, 0.0, 0.1724], ["N", 0.1667, 0.3333, 0.1724], ["N", 0.3333, 0.6667, 0.1724], ["N", 0.3333, 0.1667, 0.1724], ["N", 0.5, 0.5, 0.1724], ["N", 0.6667, 0.8333, 0.1724], ["N", 0.5, 0.0, 0.1724], ["N", 0.6667, 0.3333, 0.1724], ["N", 0.8333, 0.6667, 0.1724], ["N", 0.8333, 0.1667, 0.1724], ["Ga", 0.0, 0.5, 0.2125], ["Ga", 0.1667, 0.8333, 0.2125], ["Ga", 0.0, 0.0, 0.2125], ["Ga", 0.1667, 0.3333, 0.2125], ["Ga", 0.3333, 0.6667, 0.2125], ["Ga", 0.3333, 0.1667, 0.2125], ["Ga", 0.5, 0.5, 0.2125], ["Ga", 0.6667, 0.8333, 0.2125], ["Ga", 0.5, 0.0, 0.2125], ["Ga", 0.6667, 0.3333, 0.2125], ["Ga", 0.8333, 0.6667, 0.2125], ["Ga", 0.8333, 0.1667, 0.2125], ["N", 0.1667, 0.6667, 0.2255], ["N", 0.3333, 1.0, 0.2255], ["N", 0.1667, 0.1667, 0.2255], ["N", 0.3333, 0.5, 0.2255], ["N", 0.5, 0.8333, 0.2255], ["N", 0.5, 0.3333, 0.2255], ["N", 0.6667, 0.6667, 0.2255], ["N", 0.8333, 1.0, 0.2255], ["N", 0.6667, 0.1667, 0.2255], ["N", 0.8333, 0.5, 0.2255], ["N", 0.0, 0.8333, 0.2255], ["N", 1.0, 0.3333, 0.2255], ["H", 0.3333, 1.0, 0.2464], ["H", 0.1667, 0.1667, 0.2464], ["H", 0.3333, 0.5, 0.2464], ["H", 0.5, 0.8333, 0.2464], ["H", 0.6667, 0.6667, 0.2464], ["H", 0.6667, 0.1667, 0.2464], ["H", 0.8333, 0.5, 0.2464], ["H", 0.0, 0.8333, 0.2464], ["H", 1.0, 0.3333, 0.2464], ["O", 0.8273, 0.5894, 0.8783], ["O", 0.8379, 0.6733, 0.6124], ["Nb", 0.0853, 0.9857, 0.8371], ["O", 0.3427, 0.0658, 0.8778], ["O", 0.6861, 0.3862, 0.609], ["Nb", 0.8531, 0.8174, 0.6979], ["Nb", 0.3743, 0.2116, 0.6781], ["O", 0.4551, 0.8869, 0.8636], ["O", 0.6845, 0.4905, 0.6549], ["O", 0.4255, 0.6412, 0.6608], ["Nb", 0.6368, 0.4868, 0.8729], ["O", 0.7786, 0.1527, 0.7183], ["O", 0.8155, 0.7478, 0.9704], ["O", 0.7003, 0.3211, 0.9624], ["Nb", 0.5223, 0.5242, 0.7261], ["Nb", 0.0599, 0.2329, 0.9329], ["Al", 0.9696, 0.6761, 0.8561], ["Al", 0.038, 0.0634, 0.6528], ["O", 0.4336, 0.6395, 0.9242], ["O", 0.0098, 0.2039, 0.6567], ["O", 0.2851, 0.1628, 0.7612], ["O", 0.5466, 0.5097, 0.9649], ["O", 0.1413, 0.8046, 0.8623], ["O", 0.7345, 0.8991, 0.8705], ["O", 0.4768, 0.0231, 0.6105], ["O", 0.2478, 0.3273, 0.7987], ["Al", 0.377, 0.3134, 0.783], ["O", 0.8566, 0.3639, 0.6523], ["Nb", 0.6639, 0.6449, 0.9404], ["O", 0.7776, 0.768, 0.6636], ["O", 0.1541, 0.5015, 0.6492], ["O", 0.9991, 0.7729, 0.698], ["O", 0.3042, 0.6445, 0.6111], ["O", 0.2662, 0.0521, 0.8261], ["Nb", 0.3238, 0.0066, 0.6286], ["O", 0.0245, 0.654, 0.6509], ["O", 0.802, 0.8218, 0.9204], ["O", 0.6303, 0.6132, 0.8494], ["O", 0.2045, 0.0869, 0.6582], ["O", 0.482, 0.2652, 0.8048], ["O", 0.9278, 0.118, 0.9078], ["Nb", 0.8204, 0.0691, 0.7478], ["O", 0.5286, 0.1591, 0.9174], ["Nb", 0.8533, 0.3335, 0.8328], ["Al", 0.1536, 0.644, 0.6275], ["Al", 0.269, 0.5223, 0.9421], ["O", 0.2903, 0.0639, 0.7064], ["O", 0.0143, 0.0633, 0.8137], ["O", 0.91, 0.7951, 0.84], ["O", 0.6829, 0.0563, 0.7725], ["Nb", 0.9882, 0.8338, 0.9422], ["O", 0.4286, 0.3306, 0.8602], ["O", 0.6437, 0.974, 0.9178], ["O", 0.9688, 0.9957, 0.686], ["Nb", 0.5987, 0.0693, 0.6999], ["O", 0.1947, 0.8168, 0.612], ["O", 0.2639, 0.7265, 0.6971], ["O", 0.3342, 0.3602, 0.6588], ["Al", 0.2077, 0.082, 0.8968], ["O", 0.1325, 0.413, 0.9192], ["O", 0.5437, 0.1896, 0.6861], ["O", 0.9843, 0.1801, 0.7653], ["O", 0.6117, 0.7849, 0.9604], ["Nb", 0.6241, 0.9777, 0.8458], ["O", 0.2114, 0.3718, 0.9638], ["Al", 0.3067, 0.8859, 0.8793], ["Nb", 0.6693, 0.1658, 0.9331], ["O", 0.6654, 0.8691, 0.8225], ["O", 0.1022, 0.0759, 0.8687], ["O", 0.6673, 0.8055, 0.6113], ["O", 0.3963, 0.9937, 0.7804], ["O", 0.9983, 0.5095, 0.6089], ["O", 0.7547, 0.3117, 0.8004], ["O", 0.549, 0.2125, 0.753], ["Nb", 0.342, 0.045, 0.7484], ["O", 0.3444, 0.8367, 0.9124], ["O", 0.7091, 0.6372, 0.718], ["O", 0.0222, 0.0035, 0.9603], ["O", 0.5469, 0.08, 0.8256], ["O", 0.8368, 0.6108, 0.9358], ["O", 0.4711, 0.4721, 0.6124], ["Nb", 0.5856, 0.1545, 0.7856], ["O", 0.247, 0.0845, 0.6051], ["O", 0.439, 0.3583, 0.7051], ["O", 0.4503, 0.638, 0.7173], ["O", 0.1097, 0.8093, 0.964], ["Al", 0.5577, 0.3923, 0.6295], ["O", 0.6515, 0.3284, 0.8541], ["Nb", 0.4509, 0.1985, 0.8433], ["O", 0.9608, 0.9671, 0.6214], ["Al", 0.8011, 0.8009, 0.6276], ["O", 0.9492, 0.5234, 0.8402], ["O", 0.9981, 0.5056, 0.9623], ["O", 0.4544, 0.2203, 0.6417], ["Al", 0.7839, 0.9531, 0.9042], ["O", 0.8091, 0.9119, 0.7315], ["Al", 0.8512, 0.4593, 0.9432], ["Nb", 0.3251, 0.4944, 0.6378], ["O", 0.8125, 0.3292, 0.9178], ["O", 0.5214, 0.9877, 0.9617], ["O", 0.5943, 0.5193, 0.9084], ["Al", 0.0713, 0.2312, 0.7984], ["O", 0.9875, 0.3061, 0.8171], ["O", 0.195, 0.8619, 0.7377], ["O", 0.862, 0.1983, 0.6088], ["O", 0.159, 0.35, 0.6111], ["Al", 0.7413, 0.792, 0.8441], ["Nb", 0.1966, 0.8483, 0.6989], ["Nb", 0.4669, 0.8203, 0.9359], ["O", 0.8973, 0.1845, 0.9602], ["Al", 0.4247, 0.7301, 0.6903], ["O", 0.7734, 0.1617, 0.8548], ["Nb", 0.8494, 0.5218, 0.6381], ["Nb", 0.9849, 0.3199, 0.6344], ["O", 0.5636, 0.9039, 0.6836], ["O", 0.1032, 0.9159, 0.9123], ["O", 0.3091, 0.9292, 0.6642], ["O", 0.4669, 0.9834, 0.7254], ["O", 0.2022, 0.1975, 0.9204], ["O", 0.3152, 0.6756, 0.9631], ["O", 0.4859, 0.4593, 0.7614]]}, "definitions": "The barrier for holes is the channel's valence edge less the insulator's, and that for electrons is the insulator's conduction edge less the channel's. By our own rule, the glass's valence edge passes over one filled level for every 20 anions, which in oxides usually puts it 0.2 to 0.7 eV under the highest, and with nitrogen can put it further. Its conduction edge passes over up to as many empty levels that are spread over fewer than ten atoms.", "run_times": ["r²SCAN and HSE06 on the channel's crystal (4 atoms): 11 s on 16 vCPUs (Intel Xeon).", "melt, quench and vibrations of the glass with PET-MAD, 6 runs (105 atoms): 887 to 981 s each on 4 vCPUs (Intel Xeon).", "r²SCAN relaxation of the glass in the DFT code, 6 runs (105 atoms): 125 to 718 s each on 16 vCPUs (AMD EPYC, Intel Xeon).", "levels of the glass in the DFT code, once with HSE06 and twice with dielectric-dependent PBE0, 6 runs (105 atoms): 216 to 379 s each on 16 vCPUs (AMD EPYC).", "melt and quench of the insulator on the channel with PET-MAD, 10 runs (289 atoms): 670 to 1,972 s each on 16 vCPUs (AMD EPYC, Intel Xeon).", "r²SCAN relaxation of the stack in the DFT code, 10 runs (379 atoms): 391 to 1,226 s each on 16 vCPUs (AMD EPYC, Intel Xeon)."]}